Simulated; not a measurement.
{"material": "amorphous SiO₂/largely crystalline HfO₂ with an oxide layer of 50% Ce and 50% Nb", "family": "dipole layers between amorphous silica and largely crystalline hafnia", "design": {"dopant": "Nb", "codopant": "Ce", "share": 50}, "added_cations_1e14_per_cm2": {"Ce": 3.63, "Nb": 3.63}, "method": "Learned potentials made this structure. NEP89 quenched the two films, and PET-MAD relaxed them, and then, with every mass set to 25 u, melted the middle of the stack at 5000 K, held it at 3200 K for 4.5 ps, cooled it to 1400 K in 9 ps and then to 100 K, and relaxed it. r²SCAN at 500 eV (PAW, Γ point, dipole correction) then relaxed it for up to 12 steps, towards 0.12 eV/Å. Atoms tagged 0 stayed where the potentials put them, and those tagged 2 moved as one body. The undoped stacks' and crystalline oxides' values were calculated beforehand in the DFT code, with the same PAW files. A threshold shift is the vacuum step of a blank, which is the same stack with a layer of HfO₂, less this stack's.", "check_against_measurements": "This method missed its check: for six elements, differences between mean shifts were 0.32 V off, where 0.25 was allowed and predicting no change gives 0.44. That supports a large change's direction, and not its size. The other quantities are unchecked. No measured shift was compared for Ce. No measured shift was compared for Nb.", "limits": "There is no silicon channel, gate metal or fixed charge, and the layer was put at the interface by hand. The potentials have no explicit long-range electrostatics. PET-MAD's energies favour large dipoles more than r²SCAN's do, so it probably exaggerates differences between layers. The slab's free faces can set its gap. The melt's height is fixed by an assumed volume for each oxide, which the added thickness mostly repeats.", "note": "This is one small glass. Its step scatters from glass to glass by 0.6 to 1.2 V, depending on the layer, so only the mean of many is a prediction. A state's shares are as the DFT code divides it among the atoms, and another division would give other shares.", "zero_of_the_shifts": "The blank only adds HfO₂ to HfO₂, which should shift nothing, yet its vacuum step lies 0.26 ± 0.05 V from that of the stack with no layer, for an unknown cause. So the zero of these shifts is unsure by about that much, and those from the blank were mostly more negative than the measured ones.", "threshold_shift_of_all_cells_V": {"mean": -0.477, "standard_error": 0.052, "cells": 123, "mean_from_the_stack_with_no_layer": -0.204}, "r2SCAN": {"vacuum_step_hafnia_less_silica_eV": -1.544, "slab_gap_eV": 1.775, "highest_filled_state_shares": {"Si": 0.0, "O": 0.96, "Hf": 0.04, "Ce": 0.0, "Nb": 0.0}, "lowest_empty_state_shares": {"Si": 0.0, "O": 0.04, "Hf": 0.0, "Ce": 0.96, "Nb": 0.0}, "threshold_shift_V": -0.24, "largest_force_left_eV_per_angstrom": 0.088, "dopants": {"Ce": {"effective_coordination_number": 4.65, "oxygen_bond_angstrom": 2.2, "share_of_its_oxygens_on_Si": 0.35, "share_of_its_oxygens_on_Hf": 0.3}, "Nb": {"effective_coordination_number": 4.33, "oxygen_bond_angstrom": 1.904, "share_of_its_oxygens_on_Si": 0.06, "share_of_its_oxygens_on_Hf": 0.56}}, "Si_O_Si_bridges": 44, "oxygens_on_one_Si": 8, "O_O_bonds": 0}, "structure_from_the_learned_potentials": {"cell_angstrom": [10.5, 10.5, 30.0], "elements": "Si Si Si O O Si O Si O O O O O Si O Si O Si O O O Si O O Si O O O O O Si Si Si O Si Si O Si O O O O Si O Si O O O O O Si Si O O O Si Si O O O Si O O Si O O O O O O O O O O Hf O Hf Hf Hf O O Hf O O O O O O Hf Hf O Hf Hf O O Hf Hf O O Hf Hf Hf O O O Hf O Hf O Hf Hf O O O O O Hf O O Hf O O O O O O O O O O Hf O O O O O Hf O O Hf O O O Hf Ce O O Nb O O Ce O O O O O Nb Ce O Ce O O O O O Nb O Nb O O", "tags": "01111111100001010101110111110010001100111110011111000000000100001001011121112222112112211221212212122121211122121112112211112121121122212122222111111111111111111111111111", "positions_angstrom": [[6.223, 4.49, 6.703], [5.965, 4.305, 9.738], [8.272, 2.77, 10.889], [1.119, 5.975, 12.457], [6.927, 6.211, 13.101], [0.198, 5.76, 11.14], [0.786, 4.828, 9.919], [1.848, 7.356, 12.96], [9.235, 5.391, 11.721], [4.187, 0.811, 6.053], [7.568, 8.087, 6.154], [6.368, 3.982, 8.231], [7.666, 4.291, 5.955], [3.996, 6.512, 10.252], [9.73, 7.758, 7.636], [3.518, 1.268, 11.922], [4.166, 2.169, 8.247], [9.719, 8.618, 13.896], [9.373, 4.705, 7.89], [8.271, 2.43, 12.476], [2.139, 8.236, 11.585], [3.267, 0.432, 14.073], [4.89, 8.663, 6.508], [6.168, 3.451, 18.793], [8.146, 6.553, 12.115], [5.137, 5.683, 9.46], [7.497, 7.004, 10.71], [6.662, 9.525, 10.681], [3.679, 10.112, 8.346], [10.27, 10.38, 7.363], [7.353, 10.485, 9.571], [9.988, 9.17, 8.377], [6.169, 7.696, 6.963], [6.127, 0.39, 8.528], [6.359, 8.005, 10.199], [3.951, 4.012, 11.849], [9.416, 6.224, 5.606], [9.2, 7.764, 6.101], [9.608, 3.059, 10.042], [3.422, 5.48, 11.357], [2.684, 3.515, 18.983], [0.152, 7.184, 10.357], [1.54, 7.977, 10.07], [8.571, 9.499, 9.054], [10.389, 3.931, 8.902], [4.896, 7.716, 10.866], [7.764, 1.374, 10.209], [7.317, 4.059, 10.573], [2.765, 7.122, 9.382], [9.017, 7.761, 12.732], [9.216, 4.729, 6.26], [3.746, 9.859, 6.726], [6.428, 7.874, 8.587], [5.076, 3.48, 6.098], [2.205, 9.547, 6.186], [0.645, 10.102, 6.03], [0.906, 2.618, 6.36], [0.977, 9.071, 8.997], [0.717, 1.18, 5.558], [4.941, 3.468, 10.669], [3.995, 2.358, 6.627], [5.842, 6.102, 6.665], [2.51, 2.918, 6.234], [4.596, 0.791, 9.009], [2.905, 2.776, 11.863], [0.59, 2.769, 7.98], [10.373, 3.712, 5.684], [4.201, 0.786, 10.556], [10.183, 8.895, 5.335], [0.832, 8.265, 13.887], [4.577, 1.025, 13.188], [4.573, 4.254, 13.312], [9.804, 4.689, 22.843], [6.553, 4.899, 15.562], [8.16, 4.944, 19.058], [5.108, 7.555, 16.078], [1.055, 0.554, 23.136], [6.304, 8.462, 24.233], [2.8, 3.216, 24.235], [6.304, 9.936, 22.844], [4.541, 3.334, 20.713], [9.761, 2.189, 20.527], [6.303, 1.964, 22.65], [9.177, 1.743, 15.661], [4.531, 8.581, 20.778], [4.552, 1.919, 24.608], [1.054, 1.924, 24.608], [2.911, 8.8, 18.765], [6.344, 2.226, 20.517], [9.803, 3.218, 24.236], [2.805, 9.939, 22.85], [9.816, 7.547, 20.583], [6.3, 3.215, 24.235], [1.14, 6.114, 21.064], [1.054, 7.172, 24.609], [9.807, 8.467, 24.237], [4.607, 10.038, 19.31], [2.804, 1.966, 22.65], [9.277, 1.123, 18.79], [4.553, 0.552, 23.135], [4.551, 5.801, 23.129], [7.945, 10.028, 19.164], [6.307, 7.213, 22.646], [4.516, 0.81, 21.009], [8.049, 1.92, 24.606], [1.222, 10.008, 18.874], [6.191, 8.717, 18.907], [2.772, 2.144, 20.569], [8.055, 7.169, 24.602], [1.053, 5.806, 23.132], [6.292, 7.381, 20.493], [1.05, 4.366, 24.662], [10.038, 3.597, 18.976], [9.99, 6.104, 19.19], [6.266, 5.915, 19.062], [4.552, 4.36, 24.656], [1.12, 4.823, 19.504], [1.09, 8.618, 20.534], [9.81, 1.968, 22.652], [2.804, 8.465, 24.235], [0.986, 0.82, 20.738], [6.3, 0.78, 19.128], [9.787, 8.813, 18.783], [8.088, 0.843, 21.016], [8.052, 4.362, 24.658], [8.074, 6.103, 20.931], [9.806, 9.939, 22.848], [8.049, 8.615, 20.662], [8.368, 6.441, 17.436], [6.303, 4.686, 22.843], [2.831, 7.471, 20.498], [9.31, 10.156, 13.694], [4.555, 7.167, 24.602], [2.802, 7.216, 22.648], [9.814, 7.218, 22.649], [2.978, 0.869, 18.949], [8.052, 5.801, 23.131], [1.038, 9.216, 16.956], [2.8, 4.688, 22.847], [8.053, 0.551, 23.135], [4.556, 9.609, 24.66], [8.052, 9.611, 24.661], [1.056, 9.614, 24.665], [4.533, 4.741, 19.246], [5.234, 6.015, 14.321], [6.306, 2.01, 15.707], [4.54, 6.05, 20.96], [6.314, 3.497, 16.71], [0.824, 3.517, 16.647], [3.059, 6.981, 13.979], [7.774, 1.067, 14.077], [9.218, 8.084, 15.345], [4.431, 4.04, 17.092], [8.049, 3.404, 20.55], [8.19, 3.617, 17.362], [1.075, 3.376, 20.931], [9.91, 2.404, 17.188], [2.704, 2.402, 16.949], [2.804, 1.617, 15.067], [2.597, 8.088, 16.209], [4.735, 10.204, 17.164], [0.788, 6.661, 16.752], [3.324, 9.562, 14.876], [2.368, 0.369, 12.67], [2.815, 6.04, 19.021], [9.737, 7.589, 17.087], [6.474, 9.835, 14.728], [6.087, 9.204, 16.399], [7.795, 9.574, 17.158], [0.916, 1.202, 17.594]]}, "structure_after_r2SCAN": {"cell_angstrom": [10.5, 10.5, 30.0], "elements": "Si Si Si O O Si O Si O O O O O Si O Si O Si O O O Si O O Si O O O O O Si Si Si O Si Si O Si O O O O Si O Si O O O O O Si Si O O O Si Si O O O Si O O Si O O O O O O O O O O Hf O Hf Hf Hf O O Hf O O O O O O Hf Hf O Hf Hf O O Hf Hf O O Hf Hf Hf O O O Hf O Hf O Hf Hf O O O O O Hf O O Hf O O O O O O O O O O Hf O O O O O Hf O O Hf O O O Hf Ce O O Nb O O Ce O O O O O Nb Ce O Ce O O O O O Nb O Nb O O", "tags": "01111111100001010101110111110010001100111110011111000000000100001001011121112222112112211221212212122121211122121112112211112121121122212122222111111111111111111111111111", "positions_angstrom": [[6.223, 4.49, 6.703], [5.968, 4.317, 9.728], [8.264, 2.782, 10.872], [1.134, 5.993, 12.46], [7.018, 6.264, 13.049], [0.249, 5.74, 11.123], [0.827, 4.785, 9.921], [1.843, 7.388, 12.93], [9.28, 5.393, 11.694], [4.187, 0.811, 6.053], [7.568, 8.087, 6.154], [6.368, 3.982, 8.231], [7.666, 4.291, 5.955], [4.019, 6.531, 10.223], [9.73, 7.758, 7.636], [3.491, 1.318, 11.901], [4.166, 2.169, 8.247], [9.744, 8.674, 13.814], [9.373, 4.705, 7.89], [8.288, 2.478, 12.465], [2.16, 8.246, 11.556], [3.195, 0.472, 14.035], [4.89, 8.663, 6.508], [6.319, 3.728, 18.693], [8.225, 6.586, 12.05], [5.149, 5.694, 9.439], [7.557, 7.006, 10.649], [6.67, 9.52, 10.682], [3.679, 10.112, 8.346], [10.27, 10.38, 7.363], [7.353, 10.487, 9.568], [9.988, 9.17, 8.377], [6.169, 7.696, 6.963], [6.127, 0.39, 8.528], [6.391, 7.999, 10.192], [3.945, 4.058, 11.82], [9.416, 6.224, 5.606], [9.2, 7.764, 6.101], [9.597, 3.055, 10.026], [3.395, 5.506, 11.303], [2.667, 3.711, 18.871], [0.209, 7.147, 10.319], [1.571, 7.979, 10.039], [8.571, 9.499, 9.054], [10.389, 3.931, 8.902], [4.949, 7.677, 10.908], [7.743, 1.374, 10.235], [7.315, 4.076, 10.573], [2.818, 7.172, 9.34], [9.086, 7.825, 12.62], [9.216, 4.729, 6.26], [3.746, 9.859, 6.726], [6.428, 7.874, 8.587], [5.076, 3.48, 6.098], [2.205, 9.547, 6.186], [0.645, 10.102, 6.03], [0.906, 2.618, 6.36], [0.977, 9.071, 8.997], [0.717, 1.18, 5.558], [4.938, 3.49, 10.66], [3.995, 2.358, 6.627], [5.842, 6.102, 6.665], [2.51, 2.918, 6.234], [4.596, 0.791, 9.009], [2.89, 2.833, 11.853], [0.59, 2.769, 7.98], [10.373, 3.712, 5.684], [4.209, 0.814, 10.561], [10.183, 8.895, 5.335], [0.849, 8.316, 13.851], [4.516, 1.098, 13.2], [4.596, 4.376, 13.255], [9.812, 4.873, 22.701], [6.434, 5.05, 15.457], [8.108, 5.142, 18.958], [5.122, 7.622, 16.009], [1.063, 0.738, 22.994], [6.312, 8.646, 24.091], [2.808, 3.4, 24.093], [6.312, 10.12, 22.702], [4.564, 3.501, 20.534], [9.747, 2.424, 20.403], [6.311, 2.148, 22.508], [9.236, 1.878, 15.573], [4.562, 8.769, 20.642], [4.56, 2.103, 24.466], [1.062, 2.108, 24.466], [2.94, 8.978, 18.65], [6.373, 2.419, 20.394], [9.812, 3.402, 24.093], [2.813, 10.123, 22.707], [9.84, 7.765, 20.452], [6.309, 3.398, 24.093], [1.149, 6.292, 20.906], [1.062, 7.356, 24.467], [9.815, 8.65, 24.095], [4.622, 10.233, 19.178], [2.812, 2.15, 22.508], [9.131, 1.45, 18.636], [4.561, 0.736, 22.993], [4.559, 5.984, 22.986], [7.959, 10.245, 19.039], [6.315, 7.396, 22.504], [4.513, 0.992, 20.869], [8.057, 2.103, 24.464], [1.259, 10.189, 18.793], [6.215, 8.922, 18.749], [2.763, 2.334, 20.428], [8.063, 7.353, 24.46], [1.061, 5.989, 22.99], [6.304, 7.59, 20.365], [1.058, 4.55, 24.52], [9.964, 3.877, 18.887], [10.021, 6.405, 18.99], [6.22, 6.149, 18.946], [4.56, 4.544, 24.514], [1.106, 5.031, 19.335], [1.137, 8.806, 20.435], [9.818, 2.152, 22.51], [2.812, 8.648, 24.093], [0.99, 1.012, 20.582], [6.294, 0.998, 18.973], [9.828, 9.105, 18.727], [8.095, 1.031, 20.879], [8.06, 4.546, 24.516], [8.099, 6.301, 20.77], [9.814, 10.123, 22.706], [8.047, 8.812, 20.525], [8.248, 6.724, 17.385], [6.311, 4.87, 22.701], [2.862, 7.637, 20.36], [9.369, 10.222, 13.608], [4.563, 7.351, 24.46], [2.81, 7.4, 22.506], [9.822, 7.402, 22.507], [3.016, 1.065, 18.789], [8.06, 5.985, 22.989], [1.072, 9.455, 16.86], [2.808, 4.872, 22.704], [8.061, 0.734, 22.993], [4.564, 9.793, 24.518], [8.06, 9.795, 24.519], [1.064, 9.798, 24.523], [4.538, 4.92, 19.107], [5.23, 6.23, 14.138], [6.397, 2.118, 15.623], [4.519, 6.225, 20.829], [6.35, 3.638, 16.591], [0.84, 3.744, 16.606], [3.051, 7.023, 13.952], [7.814, 1.098, 14.043], [9.188, 8.159, 15.242], [4.455, 4.046, 17.052], [8.049, 3.617, 20.508], [8.23, 3.895, 17.15], [1.063, 3.57, 20.774], [9.872, 2.645, 17.09], [2.662, 2.554, 16.871], [2.65, 1.608, 15.04], [2.541, 8.191, 16.186], [4.799, 10.305, 17.028], [0.72, 6.923, 16.65], [3.327, 9.579, 14.787], [2.327, 0.409, 12.614], [2.834, 6.237, 18.836], [9.64, 7.832, 17.046], [6.531, 9.831, 14.705], [6.134, 9.221, 16.387], [7.925, 9.638, 17.058], [0.854, 1.449, 17.623]]}, "run_times": ["melt and quench of 2 cells with the learned potential PET-MAD, 64 runs (170 atoms): 2,594 to 6,460 s each on 4 vCPUs (AMD EPYC, Intel Xeon).", "r²SCAN relaxation, 128 runs (170 atoms): 470 to 13,228 s each on 16 vCPUs (AMD EPYC, Intel Xeon).", "HSE06 single point, 4 runs (170 atoms): 803 to 1,091 s each on 16 vCPUs (AMD EPYC)."]}